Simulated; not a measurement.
{"material": "amorphous Ho₀.₉Ga₀.₁O₁.₅ on 3C-SiC", "family": "amorphous insulators on silicon, germanium and other cubic channels", "design": {"channel": "3C-SiC", "host": "Ho", "guest": "Ga", "share": 0.1, "nitrogen": 0}, "what": "one periodic stack of amorphous Ho₀.₉Ga₀.₁O₁.₅ and 3C-SiC(001), with two interfaces", "formula": "Ga3Ho27C60O65Si70", "method": "A stack is periodic, with two abrupt interfaces on 3C-SiC(001), and has no native oxide, interlayer, hydrogen or fixed charge. Both of the channel's faces end in Si. The insulator has just enough extra anions to take the electrons of the faces' cut bonds. The insulator was melted and quenched between the faces by the learned potential PET-MAD, with every mass set to 25 u, under restraints that keep the channel whole, its back bonds free of anions, the anions apart and the film unpolarised. Then r²SCAN relaxed it for up to about eight steps at one k-point, with the channel's inner planes held, and lined up the two sides by the potentials at their atoms. The insulator's edges are medians over 6 cells of the glass alone, which PET-MAD quenched and r²SCAN relaxed. They are from PBE0 with 1/ε∞ of exact exchange, in one snapshot of PET-MAD's zero-point and 300 K vibrations. The channel's edges are HSE06's at r²SCAN's lattice, with the valence edge raised as spin–orbit coupling raises r²SCAN's. The code is our DFT code, but for the channel's lattice and spin–orbit shift and the glass's ε∞, which are VASP's.", "check_against_measurements": {"summary": "This method failed its check, against internal photoemission from one group on 12 channels and photoemission from seven groups on silicon. Between channels, a change in the insulator's conduction edge over the channel's valence edge was 0.68 eV off (root mean square), where 0.5 was allowed and predicting no change gives 0.70. A change of insulator was 0.69 eV off for electrons, against 0.64, and 0.87 for holes, against 0.92. Without silica, both were about twice as far off as predicting no change. Against internal photoemission, the conduction edges of insulators other than silica lay 0.5 eV too low on silicon, on average, and 0.5 eV too high on germanium. Barriers for holes were 0.7 eV too high on average, and Al₂O₃'s and HfO₂'s on silicon 0.9 to 2.3 eV too high. Nine of the alloy channels weren't compared, SiGe among them. The channel's gap, which the barrier for electrons subtracts, is unchecked, as are the density, the permittivity and the bonds.", "properties": {}}, "known_limit": "Where our DFT code holds a lanthanide's 4f shell in the core, it uses pslibrary's PAW files with an added f projector. That projector was set by agreement with VASP, so a repeat in VASP isn't wholly independent.", "caveats": ["The potential feels no long-range field, and it sets where the ions near the interface end up, and so the interface's dipole. Melting eight pairs again in r²SCAN moved their mean barriers by up to 0.7 eV, and the standard errors leave that out.", "A stack has a gap if r²SCAN gives it over 0.3 eV at its one k-point. The others are averaged in, and the mean is unsound if they are the majority.", "The learned potential treated Ho as Y. DFT has Ho with its 4f shell in the core, so the edges leave out any 4f levels.", "By our own rule, a cell is partly crystallised if its cations' strongest Bragg peak is over half a perfect crystal's. Glassy ones have 0.15 to 0.4 of it, and some lie between.", "The hybrid's gaps of these glasses can miss those of real films by about 2 eV either way. Silica's is 9.9 eV against a measured 8.9 (Afanas'ev and Stesmans, 2000)."], "this_stack": {"electron_barrier_ev": 2.833, "hole_barrier_ev": 0.461, "r2scan_gap_at_one_k_point_ev": 2.204}, "mean_of_all_stacks": {"electron_barrier_ev": 2.491, "hole_barrier_ev": 0.804, "percent_with_a_gap": 100.0}, "partly_crystallised": false, "strongest_bragg_peak_of_the_cations": 0.308, "mean_atom_of_the_channel_faces": {"bonds_to_insulator_anions": 2.0, "bonds_to_insulator_cations": 0.0, "bonds_along_the_face": 0.0, "share_with_under_four_bonds": 0.0}, "largest_force_left_ev_angstrom": 0.419, "quench_ps": 13.8, "structure_from_learned_potential": {"lattice_angstrom": [[8.708, 4.354, 0.0], [-4.354, 8.708, 0.0], [0.0, 0.0, 29.787]], "sites_fractional": [["Si", 0.9944, 0.9981, 0.43], ["Si", 0.2719, 0.0894, 0.4479], ["Si", 0.1749, 0.3979, 0.4459], ["Si", 0.5267, 0.5091, 0.442], ["Si", 0.3782, 0.7826, 0.4462], ["Si", 0.7172, 0.9101, 0.439], ["Si", 0.6182, 0.2078, 0.4371], ["Si", 0.8951, 0.2972, 0.4293], ["Si", 0.808, 0.6056, 0.4331], ["Si", 0.0854, 0.697, 0.4341], ["C", 0.2496, 0.25, 0.4094], ["C", 0.349, 0.9472, 0.4097], ["C", 0.4487, 0.6489, 0.4053], ["C", 0.5555, 0.3552, 0.4033], ["C", 0.653, 0.0526, 0.4018], ["C", 0.7512, 0.757, 0.401], ["C", 0.8495, 0.4529, 0.3983], ["C", 0.9495, 0.1493, 0.3965], ["C", 0.0462, 0.846, 0.3982], ["C", 0.1477, 0.5441, 0.4034], ["Si", 0.1048, 0.2016, 0.3651], ["Si", 0.2028, 0.8991, 0.3659], ["Si", 0.3012, 0.5971, 0.3668], ["Si", 0.4, 0.3009, 0.3685], ["Si", 0.498, 0.9993, 0.3681], ["Si", 0.597, 0.7026, 0.3662], ["Si", 0.6984, 0.4013, 0.3636], ["Si", 0.7973, 0.099, 0.3628], ["Si", 0.8973, 0.7999, 0.3628], ["Si", 0.002, 0.4994, 0.3638], ["C", 0.15, 0.05, 0.3289], ["C", 0.45, 0.15, 0.3289], ["C", 0.35, 0.45, 0.3289], ["C", 0.65, 0.55, 0.3289], ["C", 0.55, 0.85, 0.3289], ["C", 0.85, 0.95, 0.3289], ["C", 0.75, 0.25, 0.3289], ["C", 0.05, 0.35, 0.3289], ["C", 0.95, 0.65, 0.3289], ["C", 0.25, 0.75, 0.3289], ["Si", 0.0, 0.0, 0.2923], ["Si", 0.3, 0.1, 0.2923], ["Si", 0.2, 0.4, 0.2923], ["Si", 0.5, 0.5, 0.2923], ["Si", 0.4, 0.8, 0.2923], ["Si", 0.7, 0.9, 0.2923], ["Si", 0.6, 0.2, 0.2923], ["Si", 0.9, 0.3, 0.2923], ["Si", 0.8, 0.6, 0.2923], ["Si", 0.1, 0.7, 0.2923], ["C", 0.25, 0.25, 0.2558], ["C", 0.35, 0.95, 0.2558], ["C", 0.45, 0.65, 0.2558], ["C", 0.55, 0.35, 0.2558], ["C", 0.65, 0.05, 0.2558], ["C", 0.75, 0.75, 0.2558], ["C", 0.85, 0.45, 0.2558], ["C", 0.95, 0.15, 0.2558], ["C", 0.05, 0.85, 0.2558], ["C", 0.15, 0.55, 0.2558], ["Si", 0.1, 0.2, 0.2193], ["Si", 0.2, 0.9, 0.2193], ["Si", 0.3, 0.6, 0.2193], ["Si", 0.4, 0.3, 0.2193], ["Si", 0.5, 1.0, 0.2193], ["Si", 0.6, 0.7, 0.2193], ["Si", 0.7, 0.4, 0.2193], ["Si", 0.8, 0.1, 0.2193], ["Si", 0.9, 0.8, 0.2193], ["Si", 1.0, 0.5, 0.2193], ["C", 0.15, 0.05, 0.1827], ["C", 0.45, 0.15, 0.1827], ["C", 0.35, 0.45, 0.1827], ["C", 0.65, 0.55, 0.1827], ["C", 0.55, 0.85, 0.1827], ["C", 0.85, 0.95, 0.1827], ["C", 0.75, 0.25, 0.1827], ["C", 0.05, 0.35, 0.1827], ["C", 0.95, 0.65, 0.1827], ["C", 0.25, 0.75, 0.1827], ["Si", 0.0, 0.0, 0.1462], ["Si", 0.3, 0.1, 0.1462], ["Si", 0.2, 0.4, 0.1462], ["Si", 0.5, 0.5, 0.1462], ["Si", 0.4, 0.8, 0.1462], ["Si", 0.7, 0.9, 0.1462], ["Si", 0.6, 0.2, 0.1462], ["Si", 0.9, 0.3, 0.1462], ["Si", 0.8, 0.6, 0.1462], ["Si", 0.1, 0.7, 0.1462], ["C", 0.25, 0.25, 0.1096], ["C", 0.35, 0.95, 0.1096], ["C", 0.45, 0.65, 0.1096], ["C", 0.55, 0.35, 0.1096], ["C", 0.65, 0.05, 0.1096], ["C", 0.75, 0.75, 0.1096], ["C", 0.85, 0.45, 0.1096], ["C", 0.95, 0.15, 0.1096], ["C", 0.05, 0.85, 0.1096], ["C", 0.15, 0.55, 0.1096], ["Si", 0.1005, 0.2001, 0.0735], ["Si", 0.2044, 0.9011, 0.0722], ["Si", 0.3008, 0.6016, 0.075], ["Si", 0.3993, 0.2995, 0.0739], ["Si", 0.4939, 0.0009, 0.0721], ["Si", 0.5991, 0.7003, 0.074], ["Si", 0.7042, 0.4023, 0.0721], ["Si", 0.801, 0.1029, 0.0739], ["Si", 0.8985, 0.7986, 0.0739], ["Si", 0.993, 0.5016, 0.0725], ["C", 0.1562, 0.0529, 0.0343], ["C", 0.4441, 0.1531, 0.0333], ["C", 0.3526, 0.4523, 0.0395], ["C", 0.6517, 0.554, 0.0368], ["C", 0.5435, 0.8488, 0.0364], ["C", 0.8501, 0.9512, 0.0393], ["C", 0.7556, 0.2511, 0.0337], ["C", 0.045, 0.3501, 0.0375], ["C", 0.9411, 0.6517, 0.0338], ["C", 0.2512, 0.7464, 0.0368], ["Si", 0.0042, 0.9867, 0.0035], ["Si", 0.2871, 0.136, 0.9931], ["Si", 0.194, 0.4228, 0.008], ["Si", 0.5058, 0.4896, 0.003], ["Si", 0.404, 0.7697, 0.9983], ["Si", 0.6947, 0.9139, 0.0062], ["Si", 0.5998, 0.2027, 0.0013], ["Si", 0.916, 0.275, 0.9956], ["Si", 0.7796, 0.6302, 0.9949], ["Si", 0.0977, 0.7023, 0.0022], ["O", 0.208, 0.4366, 0.4983], ["Ho", 0.414, 0.5117, 0.8268], ["Ho", 0.6664, 0.1812, 0.8035], ["O", 0.0811, 0.6048, 0.5667], ["O", 0.0199, 0.3395, 0.4617], ["O", 0.0426, 0.2232, 0.6876], ["O", 0.7827, 0.5101, 0.5467], ["O", 0.9241, 0.353, 0.9486], ["O", 0.2989, 0.0993, 0.941], ["Ho", 0.0189, 0.0331, 0.82], ["O", 0.1838, 0.5522, 0.6661], ["O", 0.1473, 0.5564, 0.976], ["Ho", 0.7506, 0.4061, 0.8951], ["Ho", 0.656, 0.7272, 0.5416], ["Ho", 0.396, 0.7694, 0.6392], ["Ho", 0.969, 0.5898, 0.6335], ["O", 0.5868, 0.2533, 0.5703], ["Ho", 0.2136, 0.3339, 0.6525], ["O", 0.3594, 0.853, 0.9562], ["O", 0.9393, 0.1793, 0.5477], ["O", 0.486, 0.6651, 0.6983], ["O", 0.0241, 0.8936, 0.7605], ["O", 0.0231, 0.3635, 0.6082], ["Ho", 0.7948, 0.9075, 0.638], ["O", 0.4877, 0.3039, 0.8175], ["Ga", 0.9421, 0.1911, 0.6124], ["O", 0.3044, 0.1145, 0.5007], ["O", 0.9468, 0.6473, 0.4628], ["Ga", 0.9204, 0.7549, 0.7359], ["O", 0.4514, 0.4669, 0.4865], ["Ho", 0.9829, 0.4263, 0.5368], ["O", 0.275, 0.8431, 0.6968], ["Ga", 0.3176, 0.9484, 0.9058], ["O", 0.2341, 0.2963, 0.9754], ["O", 0.5413, 0.1725, 0.4822], ["Ho", 0.4074, 0.2908, 0.5292], ["O", 0.1888, 0.9276, 0.8625], ["Ho", 0.8188, 0.6653, 0.8247], ["O", 0.6409, 0.5562, 0.8505], ["Ho", 0.2839, 0.6545, 0.5389], ["Ho", 0.1343, 0.0106, 0.7031], ["O", 0.6744, 0.5698, 0.4631], ["Ho", 0.3482, 0.917, 0.8093], ["O", 0.7942, 0.4512, 0.6683], ["O", 0.2751, 0.8491, 0.5785], ["Ho", 0.1179, 0.3533, 0.9049], ["O", 0.2221, 0.4761, 0.8587], ["O", 0.2726, 0.4282, 0.7629], ["Ho", 0.7253, 0.1062, 0.5314], ["Ho", 0.5866, 0.8667, 0.7264], ["O", 0.0065, 0.6032, 0.7673], ["O", 0.8655, 0.9624, 0.4613], ["O", 0.7391, 0.7017, 0.7533], ["O", 0.4422, 0.7566, 0.4947], ["O", 0.7667, 0.1577, 0.6348], ["O", 0.4796, 0.9438, 0.8723], ["Ho", 0.5064, 0.1594, 0.6366], ["O", 0.7172, 0.1802, 0.8772], ["O", 0.741, 0.7909, 0.9728], ["O", 0.7501, 0.6885, 0.6139], ["O", 0.2181, 0.08, 0.7749], ["Ho", 0.624, 0.4978, 0.7108], ["O", 0.5532, 0.3468, 0.974], ["O", 0.8261, 0.8876, 0.8479], ["O", 0.2142, 0.7435, 0.4655], ["O", 0.0508, 0.846, 0.9756], ["O", 0.7683, 0.2523, 0.4612], ["O", 0.0775, 0.2242, 0.8528], ["O", 0.3, 0.2027, 0.5915], ["O", 0.477, 0.6175, 0.5799], ["O", 0.8908, 0.2138, 0.7817], ["O", 0.6485, 0.0534, 0.9746], ["Ho", 0.0609, 0.3953, 0.8017], ["O", 0.9232, 0.4807, 0.8564], ["Ho", 0.3807, 0.2263, 0.7552], ["O", 0.0292, 0.0214, 0.6223], ["O", 0.4996, 0.3805, 0.6554], ["O", 0.379, 0.7089, 0.7884], ["Ho", 0.1705, 0.0352, 0.5632], ["Ho", 0.2371, 0.6425, 0.7315], ["O", 0.4561, 0.6229, 0.9748], ["O", 0.7143, 0.9281, 0.5694], ["O", 0.6256, 0.2878, 0.7378], ["Ho", 0.8263, 0.2137, 0.707], ["O", 0.118, 0.0325, 0.463], ["O", 0.5471, 0.931, 0.6541], ["O", 0.955, 0.1189, 0.9746], ["O", 0.7704, 0.9868, 0.7108], ["Ho", 0.6858, 0.9733, 0.896], ["O", 0.3278, 0.1595, 0.6864], ["Ho", 0.6516, 0.4652, 0.605], ["O", 0.5185, 0.0254, 0.7746], ["O", 0.642, 0.8969, 0.4853], ["O", 0.9572, 0.7735, 0.6764], ["O", 0.7617, 0.5494, 0.95]]}, "structure_after_r2scan": {"lattice_angstrom": [[8.708, 4.354, 0.0], [-4.354, 8.708, 0.0], [0.0, 0.0, 29.787]], "sites_fractional": [["Si", 0.9959, 0.999, 0.4311], ["Si", 0.2747, 0.0934, 0.449], ["Si", 0.1765, 0.3998, 0.4466], ["Si", 0.5248, 0.5064, 0.44], ["Si", 0.3809, 0.7803, 0.4464], ["Si", 0.7167, 0.9092, 0.4382], ["Si", 0.6174, 0.2078, 0.4368], ["Si", 0.8964, 0.2973, 0.4298], ["Si", 0.8075, 0.604, 0.4334], ["Si", 0.087, 0.6977, 0.4345], ["C", 0.2502, 0.2516, 0.4096], ["C", 0.3506, 0.9478, 0.4105], ["C", 0.4493, 0.6489, 0.4044], ["C", 0.5566, 0.3536, 0.4021], ["C", 0.6534, 0.0527, 0.4014], ["C", 0.7517, 0.7556, 0.4008], ["C", 0.85, 0.4524, 0.3983], ["C", 0.9504, 0.1492, 0.3968], ["C", 0.0467, 0.8468, 0.3986], ["C", 0.1484, 0.5451, 0.4034], ["Si", 0.1052, 0.2018, 0.3657], ["Si", 0.2035, 0.8996, 0.3667], ["Si", 0.301, 0.5974, 0.3668], ["Si", 0.4001, 0.3008, 0.3685], ["Si", 0.4982, 0.9993, 0.3685], ["Si", 0.5976, 0.7023, 0.3662], ["Si", 0.6996, 0.401, 0.3636], ["Si", 0.7983, 0.0994, 0.3632], ["Si", 0.8983, 0.8002, 0.3632], ["Si", 0.0024, 0.4995, 0.3643], ["C", 0.15, 0.05, 0.3289], ["C", 0.45, 0.15, 0.3289], ["C", 0.35, 0.45, 0.3289], ["C", 0.65, 0.55, 0.3289], ["C", 0.55, 0.85, 0.3289], ["C", 0.85, 0.95, 0.3289], ["C", 0.75, 0.25, 0.3289], ["C", 0.05, 0.35, 0.3289], ["C", 0.95, 0.65, 0.3289], ["C", 0.25, 0.75, 0.3289], ["Si", 0.0, 0.0, 0.2923], ["Si", 0.3, 0.1, 0.2923], ["Si", 0.2, 0.4, 0.2923], ["Si", 0.5, 0.5, 0.2923], ["Si", 0.4, 0.8, 0.2923], ["Si", 0.7, 0.9, 0.2923], ["Si", 0.6, 0.2, 0.2923], ["Si", 0.9, 0.3, 0.2923], ["Si", 0.8, 0.6, 0.2923], ["Si", 0.1, 0.7, 0.2923], ["C", 0.25, 0.25, 0.2558], ["C", 0.35, 0.95, 0.2558], ["C", 0.45, 0.65, 0.2558], ["C", 0.55, 0.35, 0.2558], ["C", 0.65, 0.05, 0.2558], ["C", 0.75, 0.75, 0.2558], ["C", 0.85, 0.45, 0.2558], ["C", 0.95, 0.15, 0.2558], ["C", 0.05, 0.85, 0.2558], ["C", 0.15, 0.55, 0.2558], ["Si", 0.1, 0.2, 0.2193], ["Si", 0.2, 0.9, 0.2193], ["Si", 0.3, 0.6, 0.2193], ["Si", 0.4, 0.3, 0.2193], ["Si", 0.5, 1.0, 0.2193], ["Si", 0.6, 0.7, 0.2193], ["Si", 0.7, 0.4, 0.2193], ["Si", 0.8, 0.1, 0.2193], ["Si", 0.9, 0.8, 0.2193], ["Si", 1.0, 0.5, 0.2193], ["C", 0.15, 0.05, 0.1827], ["C", 0.45, 0.15, 0.1827], ["C", 0.35, 0.45, 0.1827], ["C", 0.65, 0.55, 0.1827], ["C", 0.55, 0.85, 0.1827], ["C", 0.85, 0.95, 0.1827], ["C", 0.75, 0.25, 0.1827], ["C", 0.05, 0.35, 0.1827], ["C", 0.95, 0.65, 0.1827], ["C", 0.25, 0.75, 0.1827], ["Si", 0.0, 0.0, 0.1462], ["Si", 0.3, 0.1, 0.1462], ["Si", 0.2, 0.4, 0.1462], ["Si", 0.5, 0.5, 0.1462], ["Si", 0.4, 0.8, 0.1462], ["Si", 0.7, 0.9, 0.1462], ["Si", 0.6, 0.2, 0.1462], ["Si", 0.9, 0.3, 0.1462], ["Si", 0.8, 0.6, 0.1462], ["Si", 0.1, 0.7, 0.1462], ["C", 0.25, 0.25, 0.1096], ["C", 0.35, 0.95, 0.1096], ["C", 0.45, 0.65, 0.1096], ["C", 0.55, 0.35, 0.1096], ["C", 0.65, 0.05, 0.1096], ["C", 0.75, 0.75, 0.1096], ["C", 0.85, 0.45, 0.1096], ["C", 0.95, 0.15, 0.1096], ["C", 0.05, 0.85, 0.1096], ["C", 0.15, 0.55, 0.1096], ["Si", 0.1013, 0.1992, 0.0729], ["Si", 0.2048, 0.8996, 0.072], ["Si", 0.3007, 0.5996, 0.0745], ["Si", 0.4, 0.3, 0.0741], ["Si", 0.4946, 0.0008, 0.0721], ["Si", 0.5986, 0.7003, 0.0731], ["Si", 0.7049, 0.4017, 0.0717], ["Si", 0.8015, 0.1023, 0.0734], ["Si", 0.8987, 0.7974, 0.0735], ["Si", 0.9938, 0.4999, 0.072], ["C", 0.1581, 0.0511, 0.034], ["C", 0.4475, 0.1547, 0.0356], ["C", 0.3518, 0.4499, 0.0386], ["C", 0.6525, 0.5532, 0.0366], ["C", 0.5416, 0.8495, 0.0352], ["C", 0.8502, 0.9498, 0.0393], ["C", 0.7567, 0.2506, 0.0334], ["C", 0.0462, 0.3482, 0.037], ["C", 0.9419, 0.6496, 0.0335], ["C", 0.2506, 0.7441, 0.0372], ["Si", 0.0047, 0.985, 0.0035], ["Si", 0.2973, 0.1344, 0.995], ["Si", 0.1949, 0.416, 0.006], ["Si", 0.5067, 0.4885, 0.0029], ["Si", 0.3993, 0.7678, 0.9972], ["Si", 0.6952, 0.9123, 0.0054], ["Si", 0.6001, 0.2014, 0.0012], ["Si", 0.9175, 0.2735, 0.9945], ["Si", 0.781, 0.6272, 0.9941], ["Si", 0.0989, 0.7, 0.0016], ["O", 0.2031, 0.4421, 0.4991], ["Ho", 0.4464, 0.5092, 0.8252], ["Ho", 0.7019, 0.1678, 0.8047], ["O", 0.0977, 0.5932, 0.5714], ["O", 0.0204, 0.3415, 0.462], ["O", 0.075, 0.1865, 0.6913], ["O", 0.7968, 0.5343, 0.5467], ["O", 0.9305, 0.3496, 0.9474], ["O", 0.3585, 0.0915, 0.9478], ["Ho", 0.0541, 0.0317, 0.8205], ["O", 0.205, 0.5106, 0.6718], ["O", 0.1485, 0.5534, 0.9754], ["Ho", 0.7676, 0.4053, 0.893], ["Ho", 0.6539, 0.7214, 0.5382], ["Ho", 0.4532, 0.7431, 0.637], ["Ho", 0.015, 0.562, 0.6388], ["O", 0.606, 0.2424, 0.5706], ["Ho", 0.2288, 0.2978, 0.6526], ["O", 0.3298, 0.8298, 0.9542], ["O", 0.9088, 0.2049, 0.5446], ["O", 0.5088, 0.6369, 0.7021], ["O", 0.0534, 0.8955, 0.7586], ["O", 0.0442, 0.3396, 0.6079], ["Ho", 0.7943, 0.8816, 0.6355], ["O", 0.5342, 0.3072, 0.8155], ["Ga", 0.9485, 0.1719, 0.6048], ["O", 0.3064, 0.1237, 0.502], ["O", 0.9471, 0.6476, 0.4623], ["Ga", 0.9288, 0.776, 0.732], ["O", 0.4414, 0.4549, 0.4816], ["Ho", 0.9884, 0.4257, 0.538], ["O", 0.3063, 0.8178, 0.6918], ["Ga", 0.3464, 0.9503, 0.9087], ["O", 0.2319, 0.2862, 0.9733], ["O", 0.5414, 0.1731, 0.4822], ["Ho", 0.4244, 0.2948, 0.5328], ["O", 0.2212, 0.9357, 0.864], ["Ho", 0.856, 0.6608, 0.8226], ["O", 0.6736, 0.556, 0.8482], ["Ho", 0.2938, 0.6349, 0.5386], ["Ho", 0.1922, 0.9981, 0.7091], ["O", 0.672, 0.5657, 0.4626], ["Ho", 0.3866, 0.9113, 0.8144], ["O", 0.8169, 0.4629, 0.6597], ["O", 0.3281, 0.8254, 0.5796], ["Ho", 0.1205, 0.3734, 0.9017], ["O", 0.2493, 0.4792, 0.856], ["O", 0.3124, 0.4198, 0.7662], ["Ho", 0.7256, 0.0953, 0.5277], ["Ho", 0.6014, 0.8392, 0.7308], ["O", 0.0302, 0.5998, 0.7704], ["O", 0.8642, 0.9623, 0.4613], ["O", 0.7638, 0.6907, 0.7549], ["O", 0.4465, 0.7451, 0.4943], ["O", 0.7907, 0.1271, 0.6385], ["O", 0.5128, 0.9346, 0.8774], ["Ho", 0.5411, 0.1517, 0.6391], ["O", 0.742, 0.1755, 0.8781], ["O", 0.7433, 0.7888, 0.9722], ["O", 0.672, 0.6942, 0.6141], ["O", 0.2627, 0.0682, 0.7771], ["Ho", 0.6621, 0.4727, 0.7084], ["O", 0.5524, 0.3454, 0.9745], ["O", 0.8577, 0.8857, 0.848], ["O", 0.2165, 0.743, 0.4659], ["O", 0.0479, 0.8434, 0.9759], ["O", 0.7673, 0.2518, 0.4603], ["O", 0.1078, 0.2281, 0.8525], ["O", 0.3368, 0.1814, 0.5949], ["O", 0.4702, 0.5543, 0.573], ["O", 0.9197, 0.1891, 0.7832], ["O", 0.6515, 0.053, 0.9747], ["Ho", 0.101, 0.4013, 0.8009], ["O", 0.9527, 0.4741, 0.8587], ["Ho", 0.4224, 0.2188, 0.7567], ["O", 0.0548, 0.0168, 0.6094], ["O", 0.5391, 0.3675, 0.6574], ["O", 0.4167, 0.7104, 0.788], ["Ho", 0.2247, 0.0103, 0.5655], ["Ho", 0.2852, 0.6275, 0.7292], ["O", 0.4598, 0.6228, 0.975], ["O", 0.7423, 0.9134, 0.565], ["O", 0.6679, 0.2594, 0.7352], ["Ho", 0.8626, 0.1571, 0.7105], ["O", 0.1213, 0.0339, 0.4632], ["O", 0.5749, 0.9215, 0.6596], ["O", 0.9533, 0.1151, 0.9741], ["O", 0.8019, 0.9404, 0.7146], ["Ho", 0.7212, 0.9697, 0.8974], ["O", 0.3646, 0.1482, 0.6894], ["Ho", 0.6663, 0.4594, 0.602], ["O", 0.5531, 0.0139, 0.7777], ["O", 0.6369, 0.8942, 0.4835], ["O", 0.9574, 0.752, 0.6713], ["O", 0.7657, 0.5446, 0.9494]]}, "definitions": "The barrier for holes is the channel's valence edge less the insulator's, and that for electrons is the insulator's conduction edge less the channel's. By our own rule, the glass's valence edge passes over one filled level for every 20 anions, which in oxides usually puts it 0.2 to 0.7 eV under the highest, and with nitrogen can put it further. Its conduction edge passes over up to as many empty levels that are spread over fewer than ten atoms.", "run_times": ["r²SCAN and HSE06 on the channel's crystal in our DFT code (8 atoms): 9 s on 16 vCPUs (AMD EPYC).", "melt, quench and vibrations of the glass with PET-MAD, 6 runs (100 atoms): 1,534 to 1,810 s each on 4 vCPUs (AMD EPYC).", "r²SCAN relaxation of the glass in our DFT code, 6 runs (100 atoms): 187 to 495 s each on 16 vCPUs (AMD EPYC, Intel Xeon).", "levels of the glass in our DFT code, once with HSE06 and twice with dielectric-dependent PBE0, 6 runs (100 atoms): 275 to 605 s each on 16 vCPUs (AMD EPYC, Intel Xeon).", "melt and quench of the insulator on the channel with PET-MAD, 10 runs (225 atoms): 624 to 1,471 s each on 16 vCPUs (AMD EPYC, Intel Xeon).", "r²SCAN relaxation of the stack in our DFT code, 10 runs (225 atoms): 90 to 294 s each on 16 vCPUs (AMD EPYC, Intel Xeon)."]}